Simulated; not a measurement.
{"formula": "Hf3PdPt2In2Al", "space_group": "Amm2", "property": "plasma frequency and Fermi velocity", "method": {"name": "r²SCAN", "program": "The DFT code and BoltzTraP2 26.3.1", "known_error": "In our tests on 28 metals, its plasma frequencies missed the measured ones by 13% in the median and were mostly too high, most of all in the magnets Fe and FeSn, at 1.7 and 2.6 times the measured."}, "notes": ["BoltzTraP2 interpolated the bands from 539 irreducible k-points. The sums over the Fermi surface are at 300 K, without spin–orbit coupling. The plasma frequency is Drude's, unscreened. All electrons are taken to have one mean free path λ, which isn't calculated. Correlations that make electrons heavier are left out."], "caution": "Some of these results are doubtful; see the notes after them.", "structure": {"cell": {"a": 3.585, "b": 12.806, "c": 7.277}, "sites": [["Hf", "2a", 0, 0, 0], ["Hf", "4d", 0, 0.1968, 0.3812], ["Pd", "2a", 0, 0, 0.5664], ["Pt", "4e", 0.5, 0.1611, 0.0997], ["In", "4e", 0.5, 0.1313, 0.7201], ["Al", "2b", 0.5, 0, 0.326]], "relaxed_in": "r²SCAN", "starting_structure": "a calculated one from the Open Quantum Materials Database"}, "values": {"plasma_frequency_eV": 3.04, "rms_fermi_velocity_1e5_m_per_s": 5.43, "resistivity_times_mean_free_path_1e-16_ohm_m2": 29.1, "lowest_plasma_frequency_eV": 0.85, "highest_plasma_frequency_eV": 5.11, "resistivity_times_mean_free_path_along_best_axis_1e-16_ohm_m2": 10.3, "resistivity_times_mean_free_path_along_worst_axis_1e-16_ohm_m2": 365}, "ground_state": {"method": "r²SCAN", "program": "dft", "energy_above_hull_meV_per_atom": 1, "magnetic_order": "none"}, "notes_on_the_results": {"notes": ["The plasma frequency is 5.11 eV along a, 0.96 along b and 0.85 along c, with a root mean square of 3.04. On their own k-mesh, these sums have 0.22 states per eV and atom at the Fermi level.", "The resistivity times λ is 10.3 × 10⁻¹⁶ Ω m² along a, 285 along b and 365 along c, with a harmonic mean of 29.1.", "Its free electrons move almost only along one direction. Such a metal often opens a gap by a Peierls distortion, which needs a larger cell or less symmetry than the relaxation allows."]}, "run_times": {"this_property": ["r²SCAN single point with band energies (9 atoms, 256 k-points, bands at 92 k-points): 33 s on 4 vCPUs (AMD EPYC).", "r²SCAN single point with band energies, 4 runs (9 atoms, 256 k-points): from 18 s (bands at 228 k-points) to 39 s (bands at 539 k-points) on 16 vCPUs (AMD EPYC), summing to 1.9 min.", "BoltzTraP2, band interpolation and Boltzmann transport, 3 runs (9 atoms, 6 bands): from 3 s (92 irreducible k-points) to 4 s (539 irreducible k-points) on 4 vCPUs (AMD EPYC), summing to 10 s.", "Together these used 34 vCPU-minutes."]}}